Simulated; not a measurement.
{"formula": "PbTi3O7", "space_group": "P2_1/m", "property": "point defect", "of": {"defect": "F on O's site", "site": ["O", "2e", 0.8324, 0.25, 0.9443]}, "method": {"name": "r²SCAN supercell at one k-point, searched from several starting structures in PBEsol, corrected for its size, and set against HSE06's band edges", "program": "VASP 6.6.1, with our DFT code for the band edges and the permittivity, and pydefect 0.10.1 for the correction", "known_error": "Twenty donors' levels were 0.15 eV from measured ones on average, but the seven deeper than 0.1 eV were 0.4 off and the worst 1.4; formation energies were 0.5 eV off for Schottky and Frenkel pairs, nearly all in halides, and a like calculation of neutral oxygen vacancies was 0.8 eV off."}, "notes": ["Only the nearest neighbours are listed, so longer bonds may be left out. In such a compound of Pb and Ti, HSE06's gap may be too wide as well as too narrow, and the levels' depths err with it. The edges' error also passes into the formation energies of charged states, and of those with a shallow or localised carrier.", "The remaining notes are on the crystal's structure and ground state.", "The gap in r²SCAN is typically 20 to 30% too narrow, by our tests."], "caution": "Some of these results are doubtful; see the notes after them.", "structure": {"cell": {"a": 6.608, "b": 3.805, "c": 10.756, "beta": 98.2}, "sites": [["Pb", "2e", 0.0043, 0.25, 0.1503], ["Ti", "2e", 0.2537, 0.25, 0.6553], ["Ti", "2e", 0.5516, 0.25, 0.8986], ["Ti", "2e", 0.6942, 0.25, 0.5653], ["O", "2e", 0.2505, 0.25, 0.8237], ["O", "2e", 0.3556, 0.25, 0.4788], ["O", "2e", 0.4739, 0.25, 0.0732], ["O", "2e", 0.566, 0.25, 0.7143], ["O", "2e", 0.7444, 0.25, 0.383], ["O", "2e", 0.8324, 0.25, 0.9443], ["O", "2e", 0.9552, 0.25, 0.6291]], "relaxed_in": "r²SCAN", "starting_structure": "a calculated one from the Materials Project"}, "values": {"host_band_gap_eV": 3.31, "stable_charges": [1], "further_charges_may_be_stable": true, "transition_levels": [], "formation_energy_with_fermi_level_at_valence_band_top_eV": {"+1": -2.21}, "formation_energy_with_fermi_level_in_mid_gap_eV": -0.55, "growth_for_these_energies": {"favours_the_defect": "most", "chemical_potentials_from_elements_at_0_K_eV": {"F": -3.87, "O": -2.83}, "in_equilibrium_with": ["elemental Pb", "solid TiO₂ from the Materials Project", "solid Pb₂Ti₄O₉F₂ from the Materials Project"]}}, "ground_state": {"method": "r²SCAN", "program": "our DFT code", "energy_above_hull_meV_per_atom": 0, "magnetic_order": "none"}, "notes_on_the_results": {"notes": ["Charges from +1 to −1 were calculated, in a supercell of 88 atoms whose images lie 10.1 Å apart. There, at one mean-value k-point, away from Γ, VASP relaxed nine defect structures with PBEsol, and then, with r²SCAN, the best at each charge that the defect held. A relaxation stops, often at its first step in the second functional, once it is predicted to gain under 4 meV more in the first or 8 meV in the second, and that gain is counted. One that runs out of steps may have up to 50 meV left. The size correction (after Kumagai and Oba) uses a static permittivity of 32 to 65 by axis. Of three sites it is on the one that is lowest at a charge of +1, by 0.33 and 0.80 eV in PBEsol. Its other charges were started only there, and on another site its levels may differ. Of the seven sites that O has, only three were calculated.", "Aligned by the mean electrostatic potential, HSE06's valence-band top lies 0.42 eV below r²SCAN's, and its conduction-band bottom 0.55 eV above r²SCAN's, whose gap is 2.35 eV with the supercell's settings. These values leave out spin–orbit coupling, which hardly changes the ground state's gap. Unless it is said below, a deep level stays put while those edges move, so its depth changes by that edge's shift.", "It isn't known whether the defect can turn negative.", "At a charge of +1, it has 1 Ti at 2.06 Å and 1 Pb at 2.45 Å, where O had 1 Ti at 1.85 Å and 1 Pb at 2.34 Å. At a charge of 0 the defect has the localised electron. 63% of its orbital is on one Ti. The Ti's 5 bonds to O, of 1.86 to 1.99 Å, lengthen by between 0.02 and 0.08 Å, and its bond to F, of 2.06 Å, hardly changes.", "The following capture's numbers are only for information, and aren't settled, since the energy of one of its two charges isn't. At a charge of 0 the defect can capture a hole from the valence-band top, which frees 3.02 eV. The atoms then move, by 1.5 amu^½ Å in mass-weighted distance, and give 0.65 eV to phonons, so the emission peaks at 2.38 eV. Of that relaxation, 0.25 eV is the correction for the cell's size, mostly for the ions' polarisation beyond it. The motion and its forces are only those within the cell. By the forces that set off that motion, the phonons' mean energy is 85 meV, and so the Huang–Rhys factor is 7.6. That makes the band 0.55 eV wide at half its height in the cold, and 0.57 eV at 300 K. The two states' parabolas cross 2.2 eV up, which is the classical barrier to capture without light. Any error in HSE06's gap passes into these energies.", "At a charge of −1 the extra electrons spread widely from each of the search's usual starting structures that settled in PBEsol, whose conduction band lies too low. So three distorted starting structures were relaxed again at a k-point where that band lies 0.09 eV higher. None gave a settled structure with those electrons localised in the gap. A DX centre isn't ruled out.", "An electron traps itself beside it by 0.29 eV, and in the perfect crystal by perhaps 0.26 eV, so the defect hardly binds it, and the energy and levels at a charge of 0 aren't counted.", "These numbers aren't settled, and are only for information. With the Fermi level at the valence-band top, the formation energy came out at 0.81 eV at a charge of 0. A localised carrier's energy is from an orbital of the distorted cell without it, and moves with its band edge from r²SCAN to HSE06. Counted from the valence-band top, the runs put the level (+1/0) at 3.02 eV.", "F₂ and O₂ are taken as no richer than at 1000 K and 1 bar, and all else is at 0 K. With the Fermi level less than 2.21 eV above the valence-band top its energy is below zero, so it would form until it had pushed the Fermi level back."]}, "run_times": {"this_property": ["Our DFT code, r²SCAN single point (22 atoms, 36 k-points): 9 s on 4 vCPUs (AMD EPYC).", "Our DFT code, HSE06 single point with band energies (22 atoms, 36 k-points, bands at 5 k-points): 2.2 min on 16 vCPUs (AMD EPYC).", "Our DFT code, r²SCAN single point with band energies (22 atoms, 80 k-points, bands at 4 k-points): 13 s on 4 vCPUs (AMD EPYC).", "Our DFT code, r²SCAN DFPT Γ-point phonons, permittivity and Born charges with their ground state (22 atoms, 60 k-points, further k-points of its own for the field's response): 64 s on 16 vCPUs (AMD EPYC).", "pydefect, finite-size charge corrections, 11 runs: 2 to 4 s each on 4 vCPUs, summing to 26 s.", "Its runs, timed or not, include those on the perfect crystal, and any on an element, but not those behind its hull of competing phases."]}}